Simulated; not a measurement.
{"series": "GaN with 8 X on cation sites and 8 Zr on cation sites, in a cell of 48 formula units, as a film at 0% strain", "what_changes": "the element X", "about": "These values are gathered from the members' own records, and the series may have further members that aren't given here. A pair of members is compared in the methods that have both. The methods disagree on it if two put it in opposite orders, each by more than any stated margin, and it's otherwise too close to tell if one is within that margin. Signs are counted likewise. A percentage is null where the mean size is within the margin. Agreement between methods doesn't show that they're right.", "quantities": [{"quantity": "the wurtzite phase's gap, in eV", "methods_and_checks": ["DFT, from structures that the learned potential PET-MAD proposed. Each semilocal functional has its own relaxations, and any other method is a single point on those of r²SCAN+rVV10. A film is a bulk cell, strained from its own composition's stress-free wurtzite phase. The gap counts a defect's level. The nearest checks against measurements follow. The HSE06 gap, against AlScN, AlBN, AlYN and ZnMgO films: 12% off on 13 values (mark 10%); the changes are 39% off; 7 of 8 go the right way. This missed our marks."], "members": [{"member": "Mg", "r²SCAN+rVV10": 2.15, "r²SCAN": 2.15, "PBEsol": 1.69, "LDA": 1.84, "HSE06": 2.94}, {"member": "Ca", "r²SCAN+rVV10": 1.7, "r²SCAN": 1.71, "PBEsol": 1.32, "LDA": 1.46, "HSE06": 2.49}, {"member": "Zn", "r²SCAN+rVV10": 1.74, "r²SCAN": 1.76, "PBEsol": 1.34, "LDA": 1.49, "HSE06": 2.59}], "agreement": {"margin": 0.03, "all methods": {"on_each_member's_sign": {"agree": 3, "disagree": 0}, "on_each_pair's_order": {"agree": 2, "disagree": 0, "too_close_to_tell": 1}}, "r²SCAN against r²SCAN+rVV10": {"on_each_member's_sign": {"agree": 3, "disagree": 0}, "on_each_pair's_order": {"agree": 3, "disagree": 0}, "mean_difference": 0.01, "mean_absolute_difference_as_percent_of_the_mean_size": 0.5, "mean_absolute_difference_in_changes_between_members_as_percent_of_their_mean_size": 4.4}, "PBEsol against r²SCAN+rVV10": {"on_each_member's_sign": {"agree": 3, "disagree": 0}, "on_each_pair's_order": {"agree": 2, "disagree": 0, "too_close_to_tell": 1}, "mean_difference": -0.413, "mean_absolute_difference_as_percent_of_the_mean_size": 22.2, "mean_absolute_difference_in_changes_between_members_as_percent_of_their_mean_size": 17.8}, "LDA against r²SCAN+rVV10": {"on_each_member's_sign": {"agree": 3, "disagree": 0}, "on_each_pair's_order": {"agree": 2, "disagree": 0, "too_close_to_tell": 1}, "mean_difference": -0.267, "mean_absolute_difference_as_percent_of_the_mean_size": 14.3, "mean_absolute_difference_in_changes_between_members_as_percent_of_their_mean_size": 15.6}, "HSE06 against r²SCAN+rVV10": {"on_each_member's_sign": {"agree": 3, "disagree": 0}, "on_each_pair's_order": {"agree": 3, "disagree": 0}, "mean_difference": 0.81, "mean_absolute_difference_as_percent_of_the_mean_size": 43.5, "mean_absolute_difference_in_changes_between_members_as_percent_of_their_mean_size": 13.3}}}, {"quantity": "the barrier to uniform reversal by the layered hexagonal structure, in meV per formula unit", "methods_and_checks": ["DFT, from structures that the learned potential PET-MAD proposed. Each semilocal functional has its own relaxations, and any other method is a single point on those of r²SCAN+rVV10. A film is a bulk cell, strained from its own composition's stress-free wurtzite phase. A barrier is its top over the starting state, so it leaves out the larger climb from any lower structure on the way. Barriers have no measured values. The nearest checks against measurements follow, for r²SCAN+rVV10. The steepest slope of a uniform reversal's energy against its polarisation, in stress-free cells, against alloy films' coercive fields: 4.0 times as large on 9 values (mark 50%). This missed our marks. In clamped AlScN it's 6 times. Films switch by nuclei and moving walls. That slope's relative changes, against those of coercive fields: the changes are 39% off; 12 of 14 go the right way. This met our marks."], "members": [{"member": "Mg", "r²SCAN+rVV10": 334.1, "r²SCAN": 335.6, "PBEsol": 314.3, "LDA": 326.1, "HSE06": 337.0}, {"member": "Ca", "r²SCAN+rVV10": 328.2, "r²SCAN": 328.6, "PBEsol": 302.0, "LDA": 309.0, "HSE06": 335.5}, {"member": "Zn", "r²SCAN+rVV10": 363.0, "r²SCAN": 360.3, "PBEsol": 341.6, "LDA": 358.4, "HSE06": 365.9}], "agreement": {"margin": 2.0, "all methods": {"on_each_member's_sign": {"agree": 3, "disagree": 0}, "on_each_pair's_order": {"agree": 2, "disagree": 0, "too_close_to_tell": 1}}, "r²SCAN against r²SCAN+rVV10": {"on_each_member's_sign": {"agree": 3, "disagree": 0}, "on_each_pair's_order": {"agree": 3, "disagree": 0}, "mean_difference": -0.267, "mean_absolute_difference_as_percent_of_the_mean_size": 0.4, "mean_absolute_difference_in_changes_between_members_as_percent_of_their_mean_size": 12.1}, "PBEsol against r²SCAN+rVV10": {"on_each_member's_sign": {"agree": 3, "disagree": 0}, "on_each_pair's_order": {"agree": 3, "disagree": 0}, "mean_difference": -22.5, "mean_absolute_difference_as_percent_of_the_mean_size": 6.6, "mean_absolute_difference_in_changes_between_members_as_percent_of_their_mean_size": 18.4}, "LDA against r²SCAN+rVV10": {"on_each_member's_sign": {"agree": 3, "disagree": 0}, "on_each_pair's_order": {"agree": 3, "disagree": 0}, "mean_difference": -10.6, "mean_absolute_difference_as_percent_of_the_mean_size": 3.1, "mean_absolute_difference_in_changes_between_members_as_percent_of_their_mean_size": 42.0}, "HSE06 against r²SCAN+rVV10": {"on_each_member's_sign": {"agree": 3, "disagree": 0}, "on_each_pair's_order": {"agree": 2, "disagree": 0, "too_close_to_tell": 1}, "mean_difference": 4.37, "mean_absolute_difference_as_percent_of_the_mean_size": 1.3, "mean_absolute_difference_in_changes_between_members_as_percent_of_their_mean_size": 12.6}}}, {"quantity": "the barrier on the lowest free path found, in meV per formula unit", "methods_and_checks": ["DFT, from structures that the learned potential PET-MAD proposed. Each semilocal functional has its own relaxations, and any other method is a single point on those of r²SCAN+rVV10. A film is a bulk cell, strained from its own composition's stress-free wurtzite phase. A barrier is its top over the starting state, so it leaves out the larger climb from any lower structure on the way. On a free path the rows of atoms needn't reverse in step, so its barrier depends on the cell's size. The main method is r²SCAN+rVV10. The other methods have only the saddle that is highest in the main one. Barriers have no measured values. The nearest checks against measurements follow, for r²SCAN+rVV10. The steepest slope of a uniform reversal's energy against its polarisation, in stress-free cells, against alloy films' coercive fields: 4.0 times as large on 9 values (mark 50%). This missed our marks. In clamped AlScN it's 6 times. Films switch by nuclei and moving walls. That slope's relative changes, against those of coercive fields: the changes are 39% off; 12 of 14 go the right way. This met our marks."], "members": [{"member": "Mg", "r²SCAN+rVV10": 90.4, "r²SCAN": 86.0, "PBEsol": 85.3, "LDA": 90.5, "HSE06": 83.8}, {"member": "Ca", "r²SCAN+rVV10": 65.6, "r²SCAN": 61.1, "PBEsol": 63.0, "LDA": 67.7, "HSE06": 59.2}, {"member": "Zn", "r²SCAN+rVV10": 88.1, "r²SCAN": 83.9, "PBEsol": 83.6, "LDA": 88.3, "HSE06": 82.7}], "agreement": {"margin": 2.0, "all methods": {"on_each_member's_sign": {"agree": 3, "disagree": 0}, "on_each_pair's_order": {"agree": 2, "disagree": 0, "too_close_to_tell": 1}}, "r²SCAN against r²SCAN+rVV10": {"on_each_member's_sign": {"agree": 3, "disagree": 0}, "on_each_pair's_order": {"agree": 3, "disagree": 0}, "mean_difference": -4.37, "mean_absolute_difference_as_percent_of_the_mean_size": 5.4, "mean_absolute_difference_in_changes_between_members_as_percent_of_their_mean_size": 1.2}, "PBEsol against r²SCAN+rVV10": {"on_each_member's_sign": {"agree": 3, "disagree": 0}, "on_each_pair's_order": {"agree": 2, "disagree": 0, "too_close_to_tell": 1}, "mean_difference": -4.07, "mean_absolute_difference_as_percent_of_the_mean_size": 5.0, "mean_absolute_difference_in_changes_between_members_as_percent_of_their_mean_size": 10.1}, "LDA against r²SCAN+rVV10": {"on_each_member's_sign": {"agree": 3, "disagree": 0}, "on_each_pair's_order": {"agree": 3, "disagree": 0}, "mean_difference": 0.8, "mean_absolute_difference_as_percent_of_the_mean_size": 1.0, "mean_absolute_difference_in_changes_between_members_as_percent_of_their_mean_size": 8.1}, "HSE06 against r²SCAN+rVV10": {"on_each_member's_sign": {"agree": 3, "disagree": 0}, "on_each_pair's_order": {"agree": 2, "disagree": 0, "too_close_to_tell": 1}, "mean_difference": -6.13, "mean_absolute_difference_as_percent_of_the_mean_size": 7.5, "mean_absolute_difference_in_changes_between_members_as_percent_of_their_mean_size": 4.8}}}, {"quantity": "the polarisation that reverses by the layered hexagonal structure, in μC/cm²", "methods_and_checks": ["DFT, from structures that the learned potential PET-MAD proposed. Each semilocal functional has its own relaxations, and any other method is a single point on those of r²SCAN+rVV10. A film is a bulk cell, strained from its own composition's stress-free wurtzite phase. The nearest checks against measurements follow, for r²SCAN+rVV10. The polarisation, against the remanent one of AlScN, AlBN, AlYN, AlGdN, GaScN and ZnMgO films: 7% off on 15 values (mark 10%); the changes are 37% off; 6 of 6 go the right way. This met our marks."], "members": [{"member": "Mg", "r²SCAN+rVV10": 118.8, "r²SCAN": 118.7, "PBEsol": 118.8, "LDA": 120.6}, {"member": "Ca", "r²SCAN+rVV10": 113.0, "r²SCAN": 112.9, "PBEsol": 113.2, "LDA": 114.8}, {"member": "Zn", "r²SCAN+rVV10": 121.2, "r²SCAN": 121.0, "PBEsol": 121.3, "LDA": 123.2}], "agreement": {"margin": 0.3, "all methods": {"on_each_member's_sign": {"agree": 3, "disagree": 0}, "on_each_pair's_order": {"agree": 3, "disagree": 0}}, "r²SCAN against r²SCAN+rVV10": {"on_each_member's_sign": {"agree": 3, "disagree": 0}, "on_each_pair's_order": {"agree": 3, "disagree": 0}, "mean_difference": -0.133, "mean_absolute_difference_as_percent_of_the_mean_size": 0.1, "mean_absolute_difference_in_changes_between_members_as_percent_of_their_mean_size": 1.2}, "PBEsol against r²SCAN+rVV10": {"on_each_member's_sign": {"agree": 3, "disagree": 0}, "on_each_pair's_order": {"agree": 3, "disagree": 0}, "mean_difference": 0.1, "mean_absolute_difference_as_percent_of_the_mean_size": 0.1, "mean_absolute_difference_in_changes_between_members_as_percent_of_their_mean_size": 2.4}, "LDA against r²SCAN+rVV10": {"on_each_member's_sign": {"agree": 3, "disagree": 0}, "on_each_pair's_order": {"agree": 3, "disagree": 0}, "mean_difference": 1.87, "mean_absolute_difference_as_percent_of_the_mean_size": 1.6, "mean_absolute_difference_in_changes_between_members_as_percent_of_their_mean_size": 2.4}}}]}